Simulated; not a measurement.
{"formula": "MnBO3", "space_group": "P-1", "property": "magnetic ordering temperature, exchange couplings and magnons", "method": {"name": "r²SCAN+U (U = 1.7 eV on Mn) fit to collinear orders' energies, with a classical Monte Carlo", "program": "The DFT code and UppASD 6.0.2", "known_error": "On oxides and fluorides with a U it was mostly too low, and came within a quarter of the measured ordering temperature for 7 of 9 in our first test but only 1 of 11 in a second, where it gave 0.1 to 2 times the measured one, and it was far too high for a ferromagnetic iodide."}, "notes": ["The couplings are from the energies of collinear orders, with the relaxed crystal held. 23 runs were made, in cells of up to 40 atoms. The k-meshes have 60 to 120 points.", "The Curie–Weiss temperature is much rougher than an ordering temperature, and can have the wrong sign where couplings compete.", "A coupling's neighbours are the number of such pairs that an atom of its first site has, on average.", "With a U the couplings and magnons may still be too strong. Classical spins order too low, which can hide that in the temperature.", "An element's sites are numbered as they come in the structure.", "The remaining notes are on the crystal's structure and ground state.", "In our tests on oxides, the gap in r²SCAN with a U missed measured ones by 0.5 eV on average, and was about as often too wide as too narrow.", "r²SCAN+U can choose the wrong magnetic order, or give one to a crystal that really has none."], "caution": "Some of these results are doubtful; see the notes after them.", "values": {"curie_temperature_K": 158, "mean_field_temperature_K": 256, "curie_weiss_temperature_K": 197, "model_keeps_the_order": true, "magnon_bandwidth_meV": 73, "spin_wave_stiffness_meV_Å2": 55, "exchange_stiffness_pJ_per_m": 1.9, "mean_spins_with_what_they_induce_μB": {"Mn1": 4.0, "Mn2": 5.0, "Mn3": 4.0, "Mn4": 3.0}, "chief_couplings": [{"pair": "Mn1–Mn3", "distance_Å": 3.56, "neighbours": 2, "J_meV": 5.0}, {"pair": "Mn1–Mn3", "distance_Å": 3.66, "neighbours": 2, "J_meV": 4.1}, {"pair": "Mn2–Mn4", "distance_Å": 3.56, "neighbours": 2, "J_meV": 14.8}, {"pair": "Mn2–Mn4", "distance_Å": 3.66, "neighbours": 2, "J_meV": 16.3}, {"pair": "Mn1–Mn2", "distance_Å": 3.67, "neighbours": 2, "J_meV": 9.7}, {"pair": "Mn3–Mn4", "distance_Å": 3.67, "neighbours": 2, "J_meV": 3.0}]}, "structure": {"cell": {"a": 4.66, "b": 5.521, "c": 7.346, "alpha": 75.28, "beta": 87.58, "gamma": 88.36}, "sites": [["Mn", "1a", 0, 0, 0], ["Mn", "1b", 0, 0, 0.5], ["Mn", "1e", 0.5, 0.5, 0], ["Mn", "1h", 0.5, 0.5, 0.5], ["B", "2i", 0.0133, 0.5067, 0.2612], ["B", "2i", 0.4838, -0.0002, 0.7575], ["O", "2i", 0.151, 0.6477, 0.1004], ["O", "2i", 0.1717, 0.3661, 0.4055], ["O", "2i", 0.1894, 0.0038, 0.7641], ["O", "2i", 0.2819, 0.5034, 0.7297], ["O", "2i", 0.364, 0.1639, 0.1055], ["O", "2i", 0.3691, 0.8413, 0.3904]], "relaxed_in": "r²SCAN+U (U = 1.7 eV on Mn)", "starting_structure": "a calculated one from the Materials Project"}, "ground_state": {"method": "r²SCAN+U", "program": "dft", "energy_above_hull_meV_per_atom": 12, "magnetic_order": "ferromagnetic"}, "notes_on_the_results": {"notes": ["They are fitted to E = −Σ J e·e over pairs of unit vectors, so a positive J favours parallel spins. There are 7 couplings, out to 4.6 Å, which take in those of longer bonds. Of the couplings, 1 is too small to tell from none, and taken as none. The fit has no separate term for one bond within that reach, at 4.59 Å, so its coupling is either missing or taken in by others. The fit misses the energies by 1.9 meV per spin, where those energies span 53 meV per spin. So large a misfit could hide weak couplings that matter, so the results are rough.", "All of one atom's couplings add up to: Mn1 +37.6, Mn2 +81.7, Mn3 +24.1, Mn4 +68.3 meV.", "In the model this order is stable against every small turn, so no spiral, canting or other order lies lower.", "The magnons are from linear spin-wave theory without anisotropy. Their stiffness is the geometric mean of three principal values that run from 37 to 82 meV Å².", "With the same couplings, quantum spins that all had one S would have mean-field and Curie–Weiss temperatures (S + 1)/S times as large as these classical ones. But the model's moments differ in size, and if the real spins do too, no such factor holds.", "The remaining notes are on the crystal's structure and ground state.", "Started from a learned potential's guess instead, DFT relaxes the crystal into another form, with space group C2/c and 9.15 Å³ per atom, which is 12 meV per atom lower.", "The crystal lies 12 meV per atom above another structure of this formula, one from the Materials Project in space group C2/c."]}, "run_times": {"this_property": ["r²SCAN+U single point, 23 runs (spin-polarised): from 11 s (20 atoms, 120 k-points) to 89 s (40 atoms, 60 k-points) on 16 vCPUs, summing to 12 min.", "UppASD, classical Heisenberg Monte Carlo temperature scan with the model's ground state and spin waves (4 spins and 12 couplings per cell, supercells of some thousands of spins): 27 s on 16 vCPUs (Intel Xeon).", "Together these used 3.4 vCPU-hours."]}}